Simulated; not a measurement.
{"formula": "Sr2Au", "space_group": "Pnnm", "property": "Mössbauer parameters", "of": {"nucleus": "197Au"}, "method": {"name": "r²SCAN", "program": "dft", "known_error": "Those of linear gold(I) were 11 to 38% too small, and those of square-planar gold(III) up to 1.9 mm/s off, most of all where the measured one is near zero."}, "notes": ["Spin–orbit coupling is left out, which can move the gradients at and beside Au. In our tests it moved some heavy elements' by next to nothing, and Bi's in Bi₂Se₃ by over half.", "The line was fitted to shifts from −1.47 to +2.45 mm/s, so one outside that range may be further off."], "values": {"sites": {"Au": {"isomer_shift_mm_per_s": null, "quadrupole_splitting_mm_per_s": -0.38, "Vzz_1e21_V_per_m2": -3.58, "asymmetry": 0.06, "Vzz_axis": "towards a neighbouring Sr"}}}, "structure": {"cell": {"a": 7.273, "b": 7.548, "c": 4.551}, "sites": [["Sr", "4g", 0.2673, 0.3262, 0], ["Au", "2a", 0, 0, 0]], "relaxed_in": "r²SCAN", "starting_structure": "a calculated one from the Alexandria database"}, "ground_state": {"method": "r²SCAN", "program": "dft", "energy_above_hull_meV_per_atom": 2, "magnetic_order": "none"}, "notes_on_the_results": {"notes": ["The parameters are for atoms at rest. Velocities are for the γ ray of 77.3 keV. The splitting has the sign of eQVzz, for the ground level's tabulated quadrupole moment Q of +547 mb (Stone, IAEA, INDC(NDS)-0833, 2021).", "At Au the isomer shift comes out as +8.54 mm/s.", "At Au, a coarser mesh of k-points changes the quadrupole splitting by 0.03 mm/s.", "By Löwdin's projections in the DFT code, Au's d orbitals hold 9.69 electrons, and dxy + dx²−y² − (dxz + dyz)/2 − dz² is 0.00, with z along the axis of Vzz. These counts move charge from anions to cations, so they compare only between sites with like neighbours, and to about 0.03 electron. A positive imbalance makes Vzz more positive, but uneven p orbitals, which aren't counted, often outweigh it.", "The isomer shift is against a source in Pt, from the density at the nucleus by a straight line that is fitted to the measured shifts of 12 sites. It misses those by nearly a fifth of their range, so the shift isn't given as a value."]}, "run_times": {"this_property": ["r²SCAN single point with electric field gradients (6 atoms, 1,620 k-points): 2.1 min on 4 vCPUs (Intel Xeon).", "r²SCAN single point with electric field gradients on a coarser k-mesh as a check (6 atoms, 720 k-points): 62 s on 4 vCPUs (Intel Xeon).", "r²SCAN single point (6 atoms, 350 k-points): 29 s on 4 vCPUs (AMD EPYC).", "Together these used 14 vCPU-minutes."]}}